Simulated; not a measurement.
{"formula": "CsAuSe2", "space_group": "P4/mbm", "property": "Bader charges", "method": {"name": "r²SCAN+rVV10, with Bader's analysis of the density", "program": "our DFT code", "known_error": "In our tests on over 100 crystals, our DFT code's and VASP's mean charges of an element differed by 0.01 e in the median, and by about 0.3 e at most, in perchlorates, where our DFT code's match a calculation with all the electrons."}, "notes": ["A Bader charge is not an oxidation state: in a salt it's usually smaller, and in an alloy it also counts how the atoms share the space.", "Our own script averages the atoms' charges, and gives any maximum of the density on a bond between two like atoms of a non-metal or metalloid to those atoms.", "The values leave out spin–orbit coupling."], "caution": "The crystal's structure or ground state is in some doubt; see the notes after the results.", "structure": {"cell": {"a": 8.215, "c": 3.744}, "sites": [["Cs", "2a", 0, 0, 0], ["Au", "2d", 0, 0.5, 0], ["Se", "4h", 0.1414, 0.6414, 0.5]], "relaxed_in": "r²SCAN+rVV10", "starting_structure": "a calculated one, made by putting other elements into a structure from the Materials Project or the Crystallography Open Database and relaxing it with the learned potential PET-OMat"}, "values": {"mean_charges_e": {"Cs": 0.79, "Au": 0.11, "Se": -0.45}, "mean_basin_volumes_Å3": {"Cs": 34.7, "Au": 26.1, "Se": 32.8}}, "ground_state": {"method": "r²SCAN+rVV10", "program": "our DFT code", "energy_above_hull_meV_per_atom": 0, "magnetic_order": "none"}, "notes_on_the_results": {"notes": ["The remaining notes are on the crystal's structure and ground state.", "Learned potentials relaxed some other structures of this formula and put them higher, and DFT didn't calculate them, so one may still be lower.", "At its size, the gap in r²SCAN+rVV10 is typically 20 to 40% too narrow, by our tests, and can be under half the real one."]}, "run_times": {"this_property": ["Our DFT code, r²SCAN+rVV10 single point with Bader charges (8 atoms, 160 k-points): 23 s on 4 vCPUs (Intel Xeon)."]}}